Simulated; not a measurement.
{"formula": "W2Se3S", "space_group": "P-6m2", "property": "dielectric response", "method": {"name": "r²SCAN perturbation theory for the field, and r²SCAN+rVV10 finite displacements for the vibrations, at 0 K", "program": "dft"}, "notes": ["In our tests on crystals that have gaps under 1.5 eV and no Pb or Bi, the electronic permittivity was up to 40% off.", "The indices and the reflectance, at normal incidence, hold well below the gap and above the vibrations, and the polarisability is by Clausius and Mossotti's relation. A single permittivity is a mean over directions, and the single index and the reflectance follow from the mean electronic permittivity. The principal indices are listed lowest first, and the birefringence is their spread.", "Tensors have x along a and y in the plane of a and b, and a Born tensor is that of the atom at its site's listed position, with a row for each direction of the field. An element's sites are numbered in the structure's order.", "The listed frequencies are harmonic, at Γ and transverse, with each degenerate set given once. Stability away from Γ wasn't calculated.", "The static permittivity is for a cell that keeps its shape, so it leaves out any part from a piezoelectric strain.", "The values leave out spin–orbit coupling."], "caution": "Some of these results are doubtful; see the notes after them.", "values": {"static_permittivity": 11.6, "electronic_permittivity": 11.5, "ionic_permittivity": 0.11, "refractive_index": 3.4, "principal_refractive_indices": [2.475, 3.774, 3.774], "birefringence": 1.299, "reflectance_below_the_gap": 0.297, "electronic_polarisability_Å3_per_formula_unit": 22.3, "static_permittivity_tensor": [[14.4, 0, 0], [0, 14.4, 0], [0, 0, 6.15]], "electronic_permittivity_tensor": [[14.2, 0, 0], [0, 14.2, 0], [0, 0, 6.13]], "born_charges_e": [{"site": "W1", "mean": -0.92, "tensor": [[-1.11, 0, 0], [0, -1.11, 0], [0, 0, -0.54]]}, {"site": "W2", "mean": -0.37, "tensor": [[-0.34, 0, 0], [0, -0.34, 0], [0, 0, -0.45]]}, {"site": "W3", "mean": -0.92, "tensor": [[-1.11, 0, 0], [0, -1.11, 0], [0, 0, -0.54]]}, {"site": "Se1", "mean": 0.46, "tensor": [[0.55, 0, 0], [0, 0.55, 0], [0, 0, 0.28]]}, {"site": "Se2", "mean": 0.45, "tensor": [[0.55, 0, 0], [0, 0.55, 0], [0, 0, 0.24]]}, {"site": "Se3", "mean": 0.46, "tensor": [[0.56, 0, 0], [0, 0.56, 0], [0, 0, 0.27]]}, {"site": "S", "mean": 0.2, "tensor": [[0.17, 0, 0], [0, 0.17, 0], [0, 0, 0.25]]}], "infrared_active_frequencies_cm-1": [16, 23, 28, 39, 176, 250, 250, 254, 311, 313, 340, 423], "permittivity_that_each_adds": [0.0, 0.0, 0.0, 0.0, 0.0, 0.03, 0.07, 0.0, 0.01, 0.0, 0.0, 0.0], "other_optical_frequencies_cm-1": [15, 26, 176, 177, 250, 252, 255, 286, 313, 418], "highest_polar_longitudinal_frequency_cm-1": 423}, "structure": {"cell": {"a": 3.265, "c": 25.983}, "sites": [["W", "1a", 0, 0, 0], ["W", "1b", 0, 0, 0.5], ["W", "2h", "1/3", "2/3", 0.2543], ["Se", "2g", 0, 0, 0.1897], ["Se", "2g", 0, 0, 0.3188], ["Se", "2h", "1/3", "2/3", 0.0646], ["S", "2h", "1/3", "2/3", 0.441]], "relaxed_in": "r²SCAN+rVV10", "starting_structure": "a calculated one from the Alexandria database"}, "ground_state": {"method": "r²SCAN+rVV10", "program": "dft", "energy_above_hull_meV_per_atom": 10, "magnetic_order": "none"}, "notes_on_the_results": {"notes": ["The least direct gap is only 0.78 eV in r²SCAN, whose gaps are usually too narrow, so the electronic permittivity and the figures that follow from it may be too large. In our tests r²SCAN's ε∞ was 7% above measurement in GaAs, but 29% in Cu₂O, whose band edge has d states.", "Of the 0.11 that the ions add to the mean permittivity, 0.07 comes from the vibration at 250 cm⁻¹ (kinetic energy 54% Se and 46% W) and 0.03 from that at 250 cm⁻¹ (54% Se and 46% W). The polar vibrations' mean frequency, weighted by what each adds and taken over inverse squares, is 256 cm⁻¹. That leaves out those under 250 cm⁻¹, which together add under 0.01.", "The lowest optical vibration's kinetic energy is 54% W and 46% Se, and the highest one's 75% S and 25% W.", "The lowest frequency is too near zero to tell whether the crystal would distort, since for such a vibration a real one under 20 cm⁻¹ can't be told from an imaginary one.", "The remaining notes are on the crystal's structure and ground state.", "At its size, the gap in r²SCAN+rVV10 is typically 20 to 40% too narrow, by our tests, and can be under half the real one."], "on_the_method": {"known_error": "In our tests against measurements, in r²SCAN, electronic permittivities over 5, in transition metals' compounds, were typically 16% too high (12 crystals), and static ones under 20 in those compounds were 13% off (10, mostly measured at room temperature)."}}, "run_times": {"this_property": ["r²SCAN+rVV10 finite-difference Γ-point phonons with their ground state (12 atoms, 288 k-points): 3.1 min on 16 vCPUs (AMD EPYC).", "r²SCAN DFPT permittivity and Born charges with their ground state (12 atoms, 288 k-points, 288-point k-mesh for the density and further k-points of its own for the field's response): 61 s on 16 vCPUs (AMD EPYC).", "Together these used 66 vCPU-minutes."]}}